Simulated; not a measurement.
{"material": "amorphous Al₅₉Si₃₃Sr₈ oxide", "family": "silicate glasses and oxynitrides", "design": {"base": "Al", "second": "Si", "second_percent": 33, "third": "Sr", "third_percent": 8, "fourth": null, "fourth_percent": 0, "nitrogen": 0}, "nominal_atomic_percent": {"Al": 22.48, "O": 61.9, "Si": 12.57, "Sr": 3.05}, "method": "One cell of this glass, which learned potentials quenched from the melt and DFT then relaxed. One cell's values scatter about the glass's. Springs kept the hot anions from pairing. So fast a quench leaves more disorder than a real glass has, and the composition may really crystallise or unmix. VASP then calculated the cells in r²SCAN+rVV10 at one k-point, without spin. A cell counts as relaxed if no force is over 0.15 eV/Å. A learned potential proposes how the ions follow a strain or a field, and directions in which it slides are pinned. That can leave one cell's modulus a fifth too high. The moduli are Voigt's averages, an upper bound. Neighbours are counted within 1.32 times the cation's usual distance to its three nearest anions, and their means are over the cations. The mean bond length averages each kind of bond's median. The formation energy is from the elements' crystals and molecules, whose runs had their own cutoff and k-meshes, with no correction. The electrons' responses are plain r²SCAN's. The spectrum is of independent electrons on a finer mesh, with the empty bands raised by HSE06's shift. Tauc's line is fitted where α is 30,000 to 200,000 per cm, and no gap is given where it ends well below the cells' lowest transitions. The index is at 633 nm, from ε∞ in a finite field, with that spectrum's dispersion.", "check_against_measurements": {"summary": "Against measurements on dense films and bulk glasses of oxides and oxynitrides, this method's mean error, and its root-mean-square error in a change, were: density 1% low and 5% (45 cases); Young's modulus 18% low and 21% (29 cases); index 1% high and 3% (34 cases); dielectric constant κ 3% low and 37% (76 cases); Tauc gap 13% low and 23% (31 cases, and 1 with no value). Over amorphous materials of all sorts, they were 1% high and 2% for 50 bond lengths, and 1% high and 13% for 53 coordination numbers. No formation energy or thermal conductivity was compared.", "properties": {"density": {"bar": "met", "least_change_taken_as_resolved": "12%"}, "Young's modulus": {"bar": "missed, with an error in a change of 21% (23% among films), against a bar of 11% and 64% for predicting no change", "least_change_taken_as_resolved": "26%"}, "refractive index": {"bar": "missed, with an error in a change of 4.1% among films, against a bar of 3.5% and 19% for predicting no change", "least_change_taken_as_resolved": "7%"}, "dielectric constant κ": {"bar": "missed, with an error in a change of 37% (45% among films), against a bar of 15% and 90% for predicting no change", "least_change_taken_as_resolved": "45%"}, "Tauc gap": {"bar": "missed, with an error in a change of 23%, against a bar of 9% and 39% for predicting no change", "least_change_taken_as_resolved": "26%"}, "mean bond length": {"bar": "missed, with an error in a change of 2.7% among films, against a bar of 2% and 22% for predicting no change", "least_change_taken_as_resolved": "4%"}, "mean coordination number": {"bar": "missed, with an error in a change of 13% (15% among films), against a bar of 10% and 69% for predicting no change", "least_change_taken_as_resolved": "17%"}}}, "atoms_in_the_cell": {"Al": 22, "O": 60, "Si": 12, "Sr": 3}, "density_g_per_cm3": 3.035, "youngs_modulus_gpa": 104.056, "mean_coordination": 4.486, "mean_bond_length_angstrom": 1.847, "formation_energy_ev_per_atom": -3.159, "static_dielectric_constant": 8.07, "refractive_index": 1.619, "tauc_gap_ev": 6.184, "bulk_modulus_gpa": 81.296, "shear_modulus_gpa": 40.436, "electronic_dielectric_constant": 2.587, "hse06_gap_between_levels_at_gamma_ev": 5.696, "failures": [], "structure_from_the_learned_potential": {"cubic_cell_side_angstrom": 10.574, "positions_angstrom": {"Al": [[4.242, 9.254, 8.747], [8.739, 2.568, 4.452], [3.533, 1.417, 7.812], [8.011, 3.882, 1.589], [1.271, 10.551, 7.902], [8.297, 9.044, 1.6], [5.551, 1.888, 5.292], [9.317, 0.212, 6.189], [10.223, 3.843, 10.322], [0.842, 3.675, 2.13], [2.863, 6.627, 7.523], [5.795, 9.513, 3.826], [4.281, 0.543, 0.67], [7.506, 3.977, 6.35], [9.21, 6.267, 8.767], [1.649, 3.697, 7.931], [4.311, 3.246, 9.553], [6.853, 0.984, 2.386], [9.644, 6.428, 1.304], [4.178, 7.708, 0.538], [1.028, 2.11, 5.646], [10.517, 8.084, 6.836]], "O": [[4.418, 8.687, 4.566], [5.557, 7.033, 10.477], [4.143, 7.645, 8.131], [1.668, 4.717, 3.298], [1.697, 1.6, 7.22], [0.204, 9.887, 6.685], [6.252, 5.18, 6.112], [9.008, 8.353, 3.068], [7.509, 6.241, 9.151], [2.634, 6.908, 0.184], [9.89, 5.708, 10.228], [2.986, 10.26, 8.085], [3.631, 5.532, 6.383], [8.147, 10.413, 7.383], [10.5, 2.441, 0.937], [4.035, 9.406, 10.544], [6.905, 8.517, 4.747], [8.965, 4.244, 5.279], [5.931, 9.663, 8.506], [8.063, 3.63, 7.916], [9.872, 1.809, 5.752], [8.191, 9.732, 9.892], [2.316, 2.587, 2.145], [2.058, 1.363, 4.454], [3.953, 1.499, 9.757], [0.467, 6.834, 2.279], [3.273, 0.196, 2.147], [9.805, 5.791, 7.214], [3.704, 4.462, 0.084], [1.232, 4.544, 0.564], [9.713, 8.007, 8.549], [2.3, 7.265, 3.969], [5.847, 0.723, 3.97], [5.572, 1.547, 1.32], [7.99, 7.215, 1.018], [6.734, 5.006, 1.15], [0.157, 6.116, 4.859], [0.355, 10.229, 9.361], [8.716, 10.395, 4.613], [4.826, 1.286, 6.7], [0.275, 3.321, 8.84], [7.611, 2.666, 2.842], [4.137, 7.749, 2.236], [10.162, 2.438, 3.315], [2.115, 5.385, 8.702], [5.936, 3.698, 9.401], [8.389, 3.358, 10.468], [0.758, 0.386, 2.354], [9.117, 8.041, 5.802], [3.349, 3.215, 8.08], [7.116, 1.428, 9.214], [7.224, 2.476, 5.479], [9.953, 8.634, 0.631], [8.696, 0.477, 1.807], [9.507, 4.726, 1.975], [4.729, 3.456, 4.815], [1.53, 7.545, 7.02], [0.954, 3.915, 6.196], [4.658, 5.949, 4.065], [6.666, 9.678, 2.21]], "Si": [[2.386, 5.362, 10.341], [2.181, 1.163, 2.86], [10.046, 1.351, 2.052], [1.142, 6.19, 3.59], [6.922, 6.297, 0.131], [10.286, 4.995, 5.909], [7.285, 10.505, 8.71], [8.488, 8.782, 4.513], [3.906, 7.396, 3.778], [9.747, 9.201, 9.7], [7.359, 3.026, 9.216], [4.767, 4.971, 5.422]], "Sr": [[4.538, 3.835, 2.321], [6.417, 7.577, 7.03], [1.625, 8.819, 1.63]]}}, "structure_relaxed_by_dft": {"cubic_cell_side_angstrom": 10.562, "positions_angstrom": {"Al": [[4.237, 9.247, 8.736], [8.733, 2.563, 4.444], [3.529, 1.423, 7.809], [8.002, 3.882, 1.598], [1.272, 10.545, 7.893], [8.279, 9.027, 1.596], [5.549, 1.883, 5.29], [9.306, 0.217, 6.181], [10.213, 3.843, 10.309], [0.83, 3.673, 2.13], [2.859, 6.618, 7.512], [5.789, 9.507, 3.828], [4.279, 0.545, 0.67], [7.505, 3.972, 6.342], [9.197, 6.259, 8.757], [1.646, 3.694, 7.914], [4.307, 3.253, 9.543], [6.846, 0.978, 2.381], [9.634, 6.434, 1.304], [4.166, 7.703, 0.531], [1.032, 2.112, 5.636], [10.503, 8.082, 6.837]], "O": [[4.408, 8.69, 4.562], [5.538, 7.018, 10.461], [4.135, 7.64, 8.119], [1.688, 4.709, 3.286], [1.698, 1.604, 7.212], [0.201, 9.883, 6.68], [6.25, 5.174, 6.109], [8.997, 8.327, 3.059], [7.499, 6.228, 9.142], [2.617, 6.913, 0.175], [9.877, 5.706, 10.22], [2.983, 10.254, 8.081], [3.62, 5.521, 6.376], [8.14, 10.407, 7.376], [10.478, 2.442, 0.932], [4.031, 9.402, 10.532], [6.896, 8.506, 4.746], [8.954, 4.236, 5.264], [5.923, 9.658, 8.509], [8.067, 3.616, 7.906], [9.864, 1.81, 5.746], [8.184, 9.72, 9.888], [2.307, 2.58, 2.126], [2.064, 1.362, 4.451], [3.951, 1.504, 9.747], [0.481, 6.823, 2.266], [3.28, 0.187, 2.147], [9.784, 5.779, 7.206], [3.7, 4.474, 0.081], [1.226, 4.54, 0.564], [9.699, 7.995, 8.537], [2.3, 7.258, 3.977], [5.847, 0.724, 3.969], [5.566, 1.554, 1.321], [7.97, 7.204, 1.016], [6.719, 4.996, 1.16], [0.151, 6.105, 4.839], [0.364, 10.208, 9.357], [8.715, 10.378, 4.605], [4.835, 1.291, 6.71], [0.273, 3.319, 8.825], [7.621, 2.652, 2.84], [4.124, 7.73, 2.228], [10.161, 2.439, 3.311], [2.104, 5.384, 8.685], [5.932, 3.706, 9.383], [8.379, 3.37, 10.465], [0.759, 0.384, 2.349], [9.111, 8.023, 5.801], [3.345, 3.22, 8.073], [7.117, 1.43, 9.225], [7.22, 2.472, 5.473], [9.938, 8.599, 0.632], [8.685, 0.464, 1.803], [9.504, 4.722, 1.976], [4.726, 3.446, 4.811], [1.518, 7.523, 7.009], [0.955, 3.912, 6.182], [4.659, 5.944, 4.062], [6.653, 9.664, 2.21]], "Si": [[2.372, 5.364, 10.325], [2.184, 1.159, 2.854], [10.032, 1.347, 2.045], [1.15, 6.182, 3.58], [6.903, 6.283, 0.132], [10.272, 4.992, 5.898], [7.279, 10.498, 8.708], [8.482, 8.759, 4.507], [3.904, 7.394, 3.776], [9.738, 9.182, 9.694], [7.357, 3.029, 9.211], [4.764, 4.965, 5.417]], "Sr": [[4.514, 3.849, 2.325], [6.416, 7.568, 7.031], [1.618, 8.808, 1.624]]}}, "run_times": ["melt and quench on the learned potential PET-MAD-S 1.6 (with VASP's single points, to correct its pressure), 6 runs (97 to 100 atoms): 2,839 to 3,042 s each on 4 vCPUs (Intel Xeon).", "r²SCAN+rVV10 relaxation in VASP, 6 runs (97 to 100 atoms): 169 to 435 s each on 16 vCPUs (AMD EPYC, Intel Xeon).", "r²SCAN response to a field in VASP, 4 runs (97 to 100 atoms): 536 to 1,272 s each on 16 vCPUs (AMD EPYC, Intel Xeon).", "r²SCAN+rVV10 force constants in VASP, 4 runs (97 to 100 atoms): 518 to 617 s each on 16 vCPUs (AMD EPYC, Intel Xeon).", "r²SCAN+rVV10 elastic constants in VASP, 6 runs (97 to 100 atoms): 568 to 1,647 s each on 16 vCPUs (AMD EPYC, Intel Xeon).", "HSE06 levels in VASP, 4 runs (97 to 100 atoms): 119 to 171 s each on 16 vCPUs (AMD EPYC, Intel Xeon).", "r²SCAN optical spectrum in VASP, 4 runs (97 to 100 atoms): 369 to 944 s each on 16 vCPUs (AMD EPYC, Intel Xeon)."]}